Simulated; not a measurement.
{"formula": "Sc4Pd2CuAu", "space_group": "R-3m", "property": "electric field gradients and quadrupole couplings", "method": {"name": "r²SCAN", "program": "our DFT code", "known_error": "These runs use's own PAW data, which differ from the ground state's."}, "notes": ["The gradients are for atoms at rest. Vzz is the tensor's principal value of largest size. A coupling is the size of eQVzz/h, for the isotope's tabulated quadrupole moment Q (Stone, IAEA, INDC(NDS)-0833, 2021). A site's number counts its element's sites in the structure's order.", "Spin–orbit coupling is left out, which can move the gradients at and beside Au. In our tests it moved some heavy elements' by next to nothing, and Bi's in Bi₂Se₃ by over half."], "caution": "Some of these results are doubtful; see the notes after them.", "structure": {"cell": {"a": 4.669, "c": 22.938}, "sites": [["Sc", "6c", 0, 0, 0.1225], ["Sc", "6c", 0, 0, 0.3728], ["Pd", "6c", 0, 0, 0.2512], ["Cu", "3a", 0, 0, 0], ["Au", "3b", 0, 0, 0.5]], "relaxed_in": "r²SCAN", "starting_structure": "a calculated one from the Alexandria database"}, "values": {"sites": {"Sc1": {"Vzz_1e21_V_per_m2": 0.62, "asymmetry": 0.0, "isotope": "45Sc", "quadrupole_coupling_size_MHz": 3.31, "highest_NQR_line_MHz": 0.71}, "Sc2": {"Vzz_1e21_V_per_m2": -0.68, "asymmetry": 0.0, "isotope": "45Sc", "quadrupole_coupling_size_MHz": 3.61, "highest_NQR_line_MHz": 0.774}, "Pd": {"Vzz_1e21_V_per_m2": -0.04, "asymmetry": 0.0, "isotope": "105Pd", "quadrupole_coupling_size_MHz": 0.682, "highest_NQR_line_MHz": 0.205}, "Cu": {"Vzz_1e21_V_per_m2": 0.32, "asymmetry": 0.0, "isotope": "63Cu", "quadrupole_coupling_size_MHz": 1.7, "highest_NQR_line_MHz": 0.852}, "Au": {"Vzz_1e21_V_per_m2": -1.58, "asymmetry": 0.0, "Vzz_axis": "along c (towards a neighbouring Sc)", "isotope": "197Au", "quadrupole_coupling_size_MHz": 20.8, "highest_NQR_line_MHz": 10.4}}}, "ground_state": {"method": "r²SCAN", "program": "our DFT code", "energy_above_hull_meV_per_atom": 11, "magnetic_order": "none"}, "notes_on_the_results": {"notes": ["By Löwdin's projections in our DFT code, Au's d orbitals hold 9.57 electrons, and dxy + dx²−y² − (dxz + dyz)/2 − dz² is 0.00, with z along the axis of Vzz. These counts move charge from anions to cations, so they compare only between sites with like neighbours, and to about 0.03 electron. A positive imbalance makes Vzz more positive, but uneven p orbitals, which aren't counted, often outweigh it.", "The gradient at Pd is what is left of large parts that cancel. In our repeats of gradients over 0.3 × 10²¹ V/m² that passed our other checks, our DFT code's and VASP's sizes differed by over a quarter at 3 of 36 sites of Pd.", "The gradient at Au is less sure than the known error says. Those of linear gold(I) were 11 to 38% too small, and those of square-planar gold(III) up to 1.9 mm/s off, most of all where the measured one is near zero.", "At Sc1, Sc2, Pd and Cu, a coarser mesh of k-points may change the gradient by up to a quarter, or by 0.04 × 10²¹ V/m² where it is small."]}, "run_times": {"this_property": ["Our DFT code, r²SCAN single point with electric field gradients (8 atoms, 2,916 k-points): 2.0 min on 4 vCPUs (Intel Xeon).", "Our DFT code, r²SCAN single point with electric field gradients on a coarser k-mesh as a check (8 atoms, 1,372 k-points): 34 s on 4 vCPUs (Intel Xeon).", "Our DFT code, r²SCAN single point (8 atoms, 784 k-points): 31 s on 4 vCPUs (AMD EPYC).", "Together these used 12 vCPU-minutes."]}}